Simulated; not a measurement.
{"formula": "Cu3TaS4", "space_group": "P-43m", "property": "band gap", "method": {"name": "HSE06, without phonons or spin–orbit coupling, but for the values that name the coupling", "program": "dft", "known_error": "In our tests on nine compounds of Cu with an early transition metal, HSE06 was usually too wide, by 0.3 eV on average, and in two such oxides of Ag it was within 0.25."}, "notes": ["HSE06's band edges were sought on its k-mesh, at points where the ground state's bands lie at or near their edges, and where its own levels pointed to a narrower gap. So a place that symmetry doesn't fix is usually taken from those bands, and is only rough.", "The change that spin–orbit coupling makes to the gap is from HSE06 made self-consistent with it.", "Coordinates of k are in the reciprocal axes of the conventional cell."], "values": {"band_gap_eV": 2.93, "gap_type": "indirect", "valence_top_at": "R", "conduction_bottom_at": "X", "least_direct_gap_eV": 3.44, "least_direct_gap_at": "near k = (0.5, 0.5, 0.24)", "band_gap_with_spin_orbit_eV": 2.89, "least_direct_gap_with_spin_orbit_eV": 3.42}, "measured": ["The measured optical gap is 2.7 eV, at an unstated temperature, by optical absorption, taken here to be of the form with space group P-43m (quoted by Kehoe et al., Journal of Materials Chemistry C, 2015).", "A measured optical gap includes the effect of vibrations, which usually narrow it, by as much as 1 eV in the widest gaps. The exciton's binding lowers it too, and only some calculations include that. It can lie above a calculated one where the gap is indirect or forbidden, or where it is read from a Tauc plot, which depends on the kind of transition that is assumed.", "Measured: band gap 2.75 eV (sulvanite).", "Measured: band gap 2.83 eV (powder, optical spectroscopy)."], "structure": {"cell": {"a": 5.493}, "sites": [["Cu", "3c", 0, 0.5, 0.5], ["Ta", "1b", 0.5, 0.5, 0.5], ["S", "4e", 0.2576, 0.2576, 0.2576]], "relaxed_in": "r²SCAN", "starting_structure": "a calculated one from the Materials Project"}, "ground_state": {"method": "r²SCAN", "program": "dft", "energy_above_hull_meV_per_atom": 0, "band_gap_eV": 2.09, "band_gap_with_spin_orbit_eV": 2.04, "magnetic_order": "none"}, "run_times": {"this_property": ["HSE06 single point with band energies, 2 runs (8 atoms): 24 s (3×3×3 k-mesh, bands at 3 k-points) and 79 s (54 k-points, bands at 4 k-points) on 16 vCPUs.", "HSE06+SOC single point with band energies (8 atoms, 3×3×3 k-mesh, bands at 3 k-points): 47 s on 16 vCPUs (AMD EPYC).", "Together these used 40 vCPU-minutes."]}}